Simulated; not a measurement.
{"film": "amorphous Si₃N₄", "gas": "Ar", "method": "Plane-wave PAW DFT in VASP 6.6.1, at Γ, in fixed periodic cells with one neutral molecule or atom of the gas. The learned potential PET-MAD-S 1.6, with D3, proposed the sites and paths, and chose the optimiser's steps. Any structure here was then relaxed on r²SCAN+rVV10's own forces, with a cutoff of 400 eV and VASP's standard PAW datasets for most non-metals. Those settings also gave the vibrations, and leave multiple bonds such as N₂'s about 1% too long. Energies are single points at those structures, with more accurate datasets and a cutoff of 600 eV, in r²SCAN+rVV10, rev-vdW-DF2, PBE0-D3(BJ) and r²SCAN. The last lacks long-range dispersion, and any of them may prefer another site or path than the first's. Spin is assumed to be absent. Energies have no zero-point or thermal term, unless they say so.", "cells": "The film is modelled by 6 periodic cells, with no surface, which were chosen from 32 for a low energy, a wide gap and few dangling bonds. First learned NEP potentials quenched them from the melt at a median of about 20 K/ps and a chosen density, with springs against gas molecules, and the learned PET-MAD-S 1.6 annealed those. r²SCAN, in an earlier build of our DFT code, then aged each by keeping whichever of over 100 local disturbances lowered it, and r²SCAN+rVV10 relaxed it to zero stress. This case tried 5 of them, with their atoms relaxed again in VASP.", "check_against_measurements": "This case has no verdict of its own. r²SCAN+rVV10's medians, with zero-point energy, were compared with measurements by marks that were set beforehand. Plain, melt-quenched amorphous SiO₂ passes, against silica glass. For He, Ne, H₂, O₂, Ar and N₂ the barriers to diffusion are off by 0.11 eV (14%) on average, and the permeabilities, at 200 to 1,000 °C, by a factor of 5. With Kr too, the permeabilities' activation energies are off by 0.16 eV (19%). Ar's barriers are too high, and O₂'s and N₂'s too low. SiO₂ of ordinary density that was built by bond switching is too open: its permeabilities are about 30 times too high, and their activation energies just miss their mark of 25%. A looser set of four barriers to diffusion, whose real films may differ from these cells, is off by 44%, and misses its mark of 35%. He's in amorphous ZrSiO₄ is within 1%, and water's is too low by under 10% in SiO₂ and by about a quarter in porous SiCOH, but H₂'s in hydrogenated carbon is six times too high. Against membranes that probably have pores or defects, with no mark, the activation energies of He and H₂ in SiC:H are six to eight times too high, and in the most methylated SiCOH, He's is about 20% too high and CO₂'s a third of the measured one. So a deposited film may pass a gas far more easily than these cells do.", "known_errors": "These are of the barrier to permeation in r²SCAN+rVV10, with percentages of the values' mean size. A case's cells scatter by 0.42 eV (37%) on average, as a standard deviation, so a median of five is itself rough. In cells of 22 films, nearly all of light elements, eight k-points or single points in a second code (our DFT code) each moved it by under 0.01 eV (under 1%) on average. Relaxing at the final settings moved it by 0.02 eV (1%), mostly through one cell that fell by a fifth. In the learned potential, eight copies of the cell with one molecule lowered it by 0.04 eV (3%) on average, and by up to 0.12 eV, in the 20 that converged. A harder search from another seed gave the same value, to 0.03 eV, in 24 of 28 cells, a lower one in two, a higher one in one, and no path in one. ", "film_alone": {"atoms_in_a_cell": {"N": 64, "Si": 48}, "density_g_per_cm3": 3.08, "median_gap_at_Γ_eV": {"r²SCAN+rVV10": 3.24, "rev-vdW-DF2": 2.81, "PBE0-D3(BJ)": 4.89, "r²SCAN": 3.26}}, "definitions": "A cell's path is the lowest that was found on which the gas can go on without end, in any one direction, through the periodic film. A window is a narrow place between two voids, and a top is a maximum of the energy along a path. The barrier to permeation is the highest top's energy minus the free gas's, and is negative where the whole path lies below that. The barrier to diffusion is that top's energy minus the cell's lowest site's, for a gas that has come to equilibrium among the sites. The gas has to stay whole, with no new covalent bond, though it may bind to a metal's ion, and H₂O, NH₃, HF and H₂ to any cation. Nothing here includes pinholes, cracks, grain boundaries, pores wider than a cell or transport after a reaction, any of which can carry far more in a real film. The potential searched the windows, dropping any hop in which the gas reacts, and it alone shows that a path joins up. DFT converged those of its tops that could be the highest, and their rivals, and then relaxed to both sides of the highest. A ring is a loop of the film's bonds at that top. The gas is followed in straight lines from the top to the minima on both sides, and may cross the smallest ring well before or after the top, which counts only if that ring is still whole. A larger ring is also named if one was found around the gas at the top. A top's lowest vibration is taken for the one along the path, and is left out. The gas's vibrations are harmonic, with the film held. One whose force constant is negative or under 0.05 eV/Å² is listed as soft, and is raised to that wherever it's used. The film's strain energy is that of its atoms as they stand, with the gas taken away, minus the relaxed film's. Two of the film's atoms count as bonded up to 0.33 Å beyond their covalent radii's sum, but not a metal to a metal, Si or Ge, nor two cations that only share an edge. A bond is listed as broken or made only if their distance also changes by more than 0.5 Å.", "cells_with_a_value": 5, "doubts": ["Some of these results are doubtful; see the notes after them."], "median_barrier_to_permeation_eV": {"r²SCAN+rVV10": 7.23, "rev-vdW-DF2": 6.99, "PBE0-D3(BJ)": 7.0, "r²SCAN": 7.55}, "methods_with_dispersion_agree_on_that": {"on_the_sign": true, "spread_eV": 0.24, "as_a_percent_of_r²SCAN+rVV10's": 3}, "median_barrier_to_diffusion_eV": {"r²SCAN+rVV10": 6.11, "rev-vdW-DF2": 5.76, "PBE0-D3(BJ)": 5.95, "r²SCAN": 6.1}, "r²SCAN+rVV10's_medians_with_the_gas's_zero-point_energy_eV": {"permeation": 7.27, "diffusion": 6.11}, "rough_permeability": {"about": "By transition-state theory at each cell's highest top alone: (kT/h) × (q_top/q_gas) × exp(−E/kT) × L²/(3V) ÷ RT. E is the barrier to permeation with no zero-point energy, L the path's repeat and V the cell's volume. q_top is the partition function of the gas's vibrations there, less the lowest, and q_gas the free ideal gas's in a unit volume, both from the bottoms of their wells. Every method takes r²SCAN+rVV10's vibrations. For a dilute gas, the flux through a film is this times the difference in pressure, divided by the thickness. It leaves out other paths and tops, tunnelling, the film's own motion and any change in the film on heating. It's therefore uncertain by a power of ten at best, and by many where the barrier is high, the film is cold or the cells differ.", "median_log10_of_mol_per_m_s_Pa": {"25 °C": {"r²SCAN+rVV10": -137.2, "rev-vdW-DF2": -133.2, "PBE0-D3(BJ)": -133.3, "r²SCAN": -142.6}, "200 °C": {"r²SCAN+rVV10": -91.8, "rev-vdW-DF2": -89.3, "PBE0-D3(BJ)": -89.4, "r²SCAN": -95.2}, "400 °C": {"r²SCAN+rVV10": -68.8, "rev-vdW-DF2": -67.1, "PBE0-D3(BJ)": -67.1, "r²SCAN": -71.2}, "900 °C": {"r²SCAN+rVV10": -45.6, "rev-vdW-DF2": -44.6, "PBE0-D3(BJ)": -44.6, "r²SCAN": -47.0}}, "r²SCAN+rVV10's_in_each_cell": {"25 °C": [-129.3, -155.2, -137.2, -135.8, -155.7], "200 °C": [-86.9, -103.1, -91.8, -91.0, -103.5], "400 °C": [-65.4, -76.7, -68.8, -68.2, -77.1], "900 °C": [-43.7, -50.1, -45.6, -45.3, -50.4]}}, "by_cell": {"cell 1": {"search": "The potential tried 72 windows and relaxed 40 hops among 30 sites, in 15,787 force calls. The path repeats after 10.6 Å. DFT was run at 1 of its 6 tops, and at 1 of rival paths.", "highest_top": {"energy_above_the_free_gas_eV": {"r²SCAN+rVV10": 6.76, "rev-vdW-DF2": 6.5, "PBE0-D3(BJ)": 6.53, "r²SCAN": 7.07}, "r²SCAN+rVV10": {"it_is": "a converged saddle", "zero-point_energy_above_the_free_gas's_eV": 0.04, "gas's_wavenumbers_per_cm": [310, 360], "nearest_contacts_Å": "Ar···Si 2.40, Ar···Si 2.42, Ar···N 2.45, Ar···N 2.50, Ar···Si 2.55, Ar···N 2.59", "gas's_Bader_charge": -0.12, "from_its_centre_to_the_untouched_film's_nearest_atom_Å": 2.03, "film's_largest_move_Å": "N 0.65", "film's_strain_energy_eV": 2.66, "film's_bonds_changed": {"broken": {"Si–N": 1}}, "film's_atoms_within_4_Å_of_that_centre": "Si -1.12 -1.35 1.63; Si 1.15 0.76 1.99; N -1.78 -1.68 -0.08; N 1.39 -0.05 -2.07; Si -0.16 0.84 -2.40; N -0.28 -0.08 2.58; N -0.61 2.18 -1.29; N 2.49 0.22 0.94; Si 2.55 0.41 -0.78; N 0.77 2.32 1.20; N 0.10 -2.52 1.31; Si -2.53 -0.57 -1.19; Si 0.77 2.81 -0.44; N -1.51 -0.21 -2.62; N -2.85 0.94 -0.42; Si -0.65 -3.02 -0.18; N 2.18 2.12 -1.21; Si -2.19 2.51 -0.68; N 0.51 -3.38 -1.42; Si 1.30 -2.51 -2.66"}}, "barrier_to_diffusion_eV": {"r²SCAN+rVV10": 5.83, "rev-vdW-DF2": 5.51, "PBE0-D3(BJ)": 5.66, "r²SCAN": 5.82}, "the_step_across_that_top_in_r²SCAN+rVV10": {"gas's_move_Å": 3.6, "film's_largest_move_Å": 1.1, "smallest_ring_found_that_the_gas_passes_through": "Si₅N₅", "top_above_the_minima_on_its_two_sides,_at_the_relaxations'_settings_eV": [1.08, 3.96]}}, "cell 2": {"search": "The potential tried 74 windows and relaxed 108 hops among 51 sites, in 47,664 force calls. The path repeats after 14.8 Å. DFT was run at 2 of its 11 tops, and at 7 of rival paths.", "highest_top": {"energy_above_the_free_gas_eV": {"r²SCAN+rVV10": 8.3, "rev-vdW-DF2": 7.7, "PBE0-D3(BJ)": 8.09, "r²SCAN": 8.66}, "r²SCAN+rVV10": {"it_is": "a converged saddle", "zero-point_energy_above_the_free_gas's_eV": 0.05, "gas's_wavenumbers_per_cm": [320, 420], "nearest_contacts_Å": "Ar···Si 2.24, Ar···N 2.38, Ar···N 2.39, Ar···N 2.43, Ar···Si 2.44, Ar···N 2.56", "gas's_Bader_charge": -0.14, "from_its_centre_to_the_untouched_film's_nearest_atom_Å": 1.3, "film's_largest_move_Å": "N 1.24", "film's_strain_energy_eV": 3.53, "part_of_that_which_stays_once_the_film_is_relaxed_without_the_gas_eV": 1.1, "film's_bonds_changed": {"broken": {"Si–N": 1}, "made": {"Si–N": 2}}, "film's_atoms_within_4_Å_of_that_centre": "Si 0.57 2.00 0.82; N -0.66 -2.02 -1.06; N -0.27 1.09 2.11; N 1.27 1.86 -0.92; Si -0.17 -2.35 0.64; N -1.06 0.71 -2.22; N 1.55 -2.17 0.12; Si -1.12 -1.01 -2.36; Si 1.13 -1.97 -1.67; N -1.02 -1.66 2.10; Si -2.09 0.35 1.93; Si 0.32 1.74 -2.35; N 3.19 0.28 0.30; N -0.58 3.23 0.49; N 2.03 2.03 1.77; Si 3.10 -1.35 -0.17; Si 2.94 1.69 -0.73; N 2.75 -1.38 -1.87; N 0.36 -1.38 -3.31; Si 1.08 0.97 3.32; N -2.84 1.81 1.35; N -3.34 -0.85 1.31"}}, "barrier_to_diffusion_eV": {"r²SCAN+rVV10": 5.93, "rev-vdW-DF2": 5.31, "PBE0-D3(BJ)": 5.87, "r²SCAN": 5.96}, "the_step_across_that_top_in_r²SCAN+rVV10": {"gas's_move_Å": 5.3, "film's_largest_move_Å": 0.9, "smallest_ring_found_that_the_gas_passes_through": "Si₅N₅", "larger_ring_found_around_the_gas_at_the_top": "Si₆N₆", "top_above_the_minima_on_its_two_sides,_at_the_relaxations'_settings_eV": [3.51, 3.77]}}, "cell 3": {"search": "The potential tried 73 windows and relaxed 96 hops among 58 sites, in 44,892 force calls. The path repeats after 10.4 Å. DFT was run at 3 of its 8 tops, and at 1 of rival paths.", "highest_top": {"energy_above_the_free_gas_eV": {"r²SCAN+rVV10": 7.23, "rev-vdW-DF2": 6.97, "PBE0-D3(BJ)": 7.0, "r²SCAN": 7.55}, "r²SCAN+rVV10": {"it_is": "a converged saddle", "zero-point_energy_above_the_free_gas's_eV": 0.04, "gas's_wavenumbers_per_cm": [280, 330], "nearest_contacts_Å": "Ar···N 2.51, Ar···N 2.53, Ar···Si 2.55, Ar···N 2.61, Ar···Si 2.62, Ar···N 2.64", "gas's_Bader_charge": -0.06, "from_its_centre_to_the_untouched_film's_nearest_atom_Å": 1.15, "film's_largest_move_Å": "N 2.07", "film's_strain_energy_eV": 4.57, "part_of_that_which_stays_once_the_film_is_relaxed_without_the_gas_eV": 3.67, "film's_bonds_changed": {"broken": {"Si–N": 3}, "made": {"Si–N": 3}}, "film's_atoms_within_4_Å_of_that_centre": "N -1.72 -0.36 -1.79; N -1.66 -0.72 1.76; Si -1.20 -1.84 -1.30; N 0.61 1.26 -2.21; Si 2.58 -0.17 0.46; N 1.71 -0.67 1.90; Si 0.04 -1.09 2.45; N 2.24 1.54 0.18; Si 0.36 2.55 -1.17; N 2.41 -1.40 -0.75; N 0.08 3.00 0.50; Si -0.75 0.67 -2.88; N -1.64 -2.90 -0.08; Si 1.62 2.78 1.18; N -0.28 -2.55 -2.47; Si -2.03 -2.47 1.58; N -1.23 3.28 -1.51; N 0.42 -0.18 3.81; N 1.43 2.22 2.79; Si 1.97 0.60 3.30; N -0.72 -2.70 2.72; Si -2.97 0.06 2.61; Si -3.34 -0.10 -2.12"}}, "barrier_to_diffusion_eV": {"r²SCAN+rVV10": 6.11, "rev-vdW-DF2": 5.76, "PBE0-D3(BJ)": 5.95, "r²SCAN": 6.1}, "the_step_across_that_top_in_r²SCAN+rVV10": {"gas's_move_Å": 4.4, "film's_largest_move_Å": 0.5, "smallest_ring_found_that_the_gas_passes_through": "Si₇N₇", "top_above_the_minima_on_its_two_sides,_at_the_relaxations'_settings_eV": [2.23, 0.44]}}, "cell 4": {"search": "The potential tried 75 windows and relaxed 110 hops among 45 sites, in 54,910 force calls. The path repeats after 10.9 Å. DFT was run at 1 of its 7 tops, and at 3 of rival paths.", "highest_top": {"energy_above_the_free_gas_eV": {"r²SCAN+rVV10": 7.15, "rev-vdW-DF2": 6.99, "PBE0-D3(BJ)": 6.91, "r²SCAN": 7.45}, "r²SCAN+rVV10": {"it_is": "a converged saddle", "zero-point_energy_above_the_free_gas's_eV": 0.04, "gas's_wavenumbers_per_cm": [250, 420], "nearest_contacts_Å": "Ar···Si 2.13, Ar···N 2.40, Ar···N 2.45, Ar···N 2.55, Ar···Si 2.75, Ar···Si 2.86", "gas's_Bader_charge": -0.11, "from_its_centre_to_the_untouched_film's_nearest_atom_Å": 1.08, "film's_largest_move_Å": "N 1.62", "film's_strain_energy_eV": 4.58, "part_of_that_which_stays_once_the_film_is_relaxed_without_the_gas_eV": 0.96, "film's_bonds_changed": {"broken": {"Si–N": 3}, "made": {"Si–N": 2}}, "film's_atoms_within_4_Å_of_that_centre": "Si 1.99 -0.59 -0.50; N -2.37 0.33 0.12; N -0.39 1.02 2.20; N 1.43 -0.75 -1.97; Si -2.03 0.82 1.66; Si 0.20 -1.86 -2.16; N 0.94 -1.67 2.34; N 2.97 0.56 0.30; N -1.53 -1.56 -2.12; Si -2.79 -0.77 -1.07; Si 0.72 -0.04 3.03; N -0.03 2.65 -1.73; N 1.37 2.88 0.83; Si 0.65 2.38 2.33; N -1.08 -3.11 1.03; N 2.80 -2.02 0.21; N 0.49 -3.46 -1.28; Si 0.59 3.73 -0.47; Si 2.98 2.26 0.71; Si -0.51 -2.72 2.63; N 1.79 1.30 3.14; N -0.19 0.93 -3.80; Si 2.27 -2.72 1.80; Si 0.77 2.21 -3.22"}}, "barrier_to_diffusion_eV": {"r²SCAN+rVV10": 6.19, "rev-vdW-DF2": 5.98, "PBE0-D3(BJ)": 5.99, "r²SCAN": 6.16}, "the_step_across_that_top_in_r²SCAN+rVV10": {"gas's_move_Å": 2.5, "film's_largest_move_Å": 1.7, "smallest_ring_found_that_the_gas_passes_through": "Si₆N₆", "top_above_the_minima_on_its_two_sides,_at_the_relaxations'_settings_eV": [2.16, 2.51]}}, "cell 5": {"search": "The potential tried 73 windows and relaxed 116 hops among 47 sites, in 53,529 force calls. The path repeats after 10.6 Å. DFT was run at 3 of its 12 tops, and at 3 of rival paths.", "highest_top": {"energy_above_the_free_gas_eV": {"r²SCAN+rVV10": 8.32, "rev-vdW-DF2": 7.94, "PBE0-D3(BJ)": 8.11, "r²SCAN": 8.65}, "r²SCAN+rVV10": {"it_is": "a converged saddle", "zero-point_energy_above_the_free_gas's_eV": 0.04, "gas's_wavenumbers_per_cm": [300, 410], "nearest_contacts_Å": "Ar···N 2.36, Ar···N 2.42, Ar···N 2.44, Ar···Si 2.48, Ar···Si 2.49, Ar···N 2.55", "gas's_Bader_charge": -0.12, "from_its_centre_to_the_untouched_film's_nearest_atom_Å": 1.92, "film's_largest_move_Å": "N 1.21", "film's_strain_energy_eV": 3.51, "film's_bonds_changed": {"broken": {"Si–N": 2}, "made": {"Si–N": 1}}, "film's_atoms_within_4_Å_of_that_centre": "N 0.98 0.23 2.13; N 0.56 -0.04 -2.35; N -0.96 -2.22 -0.32; Si -0.39 -1.53 -1.91; Si 1.90 0.60 -1.49; N -0.83 2.14 1.10; Si -0.66 0.96 2.30; N -1.39 1.58 -1.71; Si -2.14 -1.49 0.82; Si 1.89 1.42 1.47; N 2.27 1.69 -0.16; N -2.89 -0.18 -0.02; N -1.67 -0.51 2.33; Si -2.53 0.27 -1.66; Si -1.42 2.69 -0.38; Si 1.80 -1.24 2.21; N 2.91 -0.75 -1.25; Si -0.37 1.23 -3.03; N 1.42 -2.69 1.30; N -1.95 -1.10 -2.53; Si 0.10 -3.37 0.35; N 3.40 -0.57 1.59; N 0.53 -2.71 -2.67"}}, "barrier_to_diffusion_eV": {"r²SCAN+rVV10": 6.9, "rev-vdW-DF2": 6.45, "PBE0-D3(BJ)": 6.81, "r²SCAN": 6.93}, "the_step_across_that_top_in_r²SCAN+rVV10": {"gas's_move_Å": 0.4, "film's_largest_move_Å": 1.2, "top_above_the_minima_on_its_two_sides,_at_the_relaxations'_settings_eV": [1.32, 0.24]}}}, "notes_on_the_results": {"doubts": ["The search in cell 2 stopped at its limit, so a lower path is more likely to have been missed there.", "The search in cell 3 stopped at its limit, so a lower path is more likely to have been missed there.", "Across cell 5's highest top the gas's centre moves only 0.4 Å, so there it only turns or shifts, and a lower path may avoid that.", "At cell 5's highest top, the film has settled 0.33 eV below its first form, even with the gas taken out, so that energy counts from the settled film.", "The search in cell 5 stopped at its limit, so a lower path is more likely to have been missed there."]}, "run_times": ["r²SCAN+rVV10 relaxation and vibrations of the free gas, in VASP (1 atoms): 98 s on 16 vCPUs (Intel Xeon).", "single points in r²SCAN+rVV10, then rev-vdW-DF2, then r²SCAN, then PBE0-D3(BJ), in VASP, 17 runs (1 to 113 atoms): 177 to 1,577 s each on 16 vCPUs (AMD EPYC, Intel Xeon).", "r²SCAN+rVV10 relaxation of the film alone, in VASP, 11 runs (112 atoms): 123 to 503 s each on 16 vCPUs (AMD EPYC, Intel Xeon).", "the search for sites and paths with the learned potential PET-MAD-S 1.6, 5 runs (113 atoms): 3,878 to 10,442 s each on 16 vCPUs (AMD EPYC, Intel Xeon).", "r²SCAN+rVV10 relaxation of the gas at a site, in VASP, 10 runs (113 atoms): 117 to 278 s each on 16 vCPUs (AMD EPYC, Intel Xeon).", "r²SCAN+rVV10 search for the saddle at a top, in VASP, 25 runs (113 atoms): 261 to 869 s each on 16 vCPUs (AMD EPYC, Intel Xeon).", "r²SCAN+rVV10 relaxations from both sides of the highest top, in VASP, 5 runs (113 atoms): 661 to 1,708 s each on 16 vCPUs (AMD EPYC, Intel Xeon).", "single points in r²SCAN+rVV10, in VASP, 10 runs (112 atoms): 133 to 256 s each on 16 vCPUs (AMD EPYC, Intel Xeon).", "r²SCAN+rVV10 vibrations of the gas in the held film, in VASP, 10 runs (113 atoms): 260 to 481 s each on 16 vCPUs (AMD EPYC, Intel Xeon)."]}